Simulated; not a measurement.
{"formula": "HfCo4B4", "space_group": "P4_2/n", "property": "plasma frequency and Fermi velocity", "method": {"name": "r²SCAN", "program": "The DFT code and BoltzTraP2 26.3.1", "known_error": "In our tests on 28 metals, its plasma frequencies missed the measured ones by 13% in the median and were mostly too high, most of all in the magnets Fe and FeSn, at 1.7 and 2.6 times the measured."}, "notes": ["BoltzTraP2 interpolated the bands from 6410 irreducible k-points. The sums over the Fermi surface are at 300 K, without spin–orbit coupling. The plasma frequency is Drude's, unscreened. All electrons are taken to have one mean free path λ, which isn't calculated. Correlations that make electrons heavier are left out.", "These are the figures of the magnetic order that is given, and can change much with that order.", "The remaining notes are on the crystal's structure and ground state.", "r²SCAN puts the magnetic metals Cr, Fe and Co too low in energy beside many of their compounds, so one that has been made can seem unstable, most of all where that element is among its competing phases.", "r²SCAN can give a metal moments that are too large, or that the real one lacks, and can choose the wrong order."], "caution": "Some of these results are doubtful; see the notes after them.", "structure": {"origin_choice": 2, "cell": {"a": 4.928, "c": 6.752}, "sites": [["Hf", "2a", 0.25, 0.25, 0.25], ["Co", "8g", 0.0011, 0.2225, 0.6164], ["B", "8g", 0.072, 0.7747, 0.0842]], "relaxed_in": "r²SCAN", "starting_structure": "a calculated one from the Alexandria database"}, "values": {"plasma_frequency_eV": 1.2, "rms_fermi_velocity_1e5_m_per_s": 1.68, "resistivity_times_mean_free_path_1e-16_ohm_m2": 64.1, "lowest_plasma_frequency_eV": 1.04, "highest_plasma_frequency_eV": 1.27, "resistivity_times_mean_free_path_along_best_axis_1e-16_ohm_m2": 58.4, "resistivity_times_mean_free_path_along_worst_axis_1e-16_ohm_m2": 79.7}, "ground_state": {"method": "r²SCAN", "program": "dft", "energy_above_hull_meV_per_atom": 51, "magnetic_order": "antiferromagnetic"}, "notes_on_the_results": {"notes": ["The plasma frequency is 1.27 eV in the ab plane and 1.04 along c, with a root mean square of 1.20. On their own k-mesh, these sums have 0.18 states per eV and atom at the Fermi level.", "The resistivity times λ is 58.4 × 10⁻¹⁶ Ω m² in the ab plane and 79.7 along c, with a harmonic mean of 64.1.", "In this method it has few carriers, whose number rests on a slight overlap of the bands, so these figures are only rough.", "The remaining notes are on the crystal's structure and ground state.", "The crystal's relaxation began in space group P4_2/nmc with 18 atoms in the primitive cell, and didn't keep that symmetry."]}, "run_times": {"this_property": ["r²SCAN single point with band energies, 47 runs (36 atoms, 245 k-points, spin-polarised): from 41 s (bands at 39 k-points) to 8.5 min (bands at 279 k-points) on 16 vCPUs, summing to 2.0 h.", "BoltzTraP2, band interpolation and Boltzmann transport, 5 runs (36 atoms, 20 bands): from 4 s (39 irreducible k-points) to 37 s (2,112 irreducible k-points) on 4 vCPUs (AMD EPYC), summing to 66 s.", "BoltzTraP2, band interpolation and Boltzmann transport (36 atoms, 20 bands, 6,410 irreducible k-points): 2.7 min on 32 vCPUs (AMD EPYC).", "Together these used 33 vCPU-hours."]}}